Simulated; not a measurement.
{"formula": "Cu2CdGeSe2S2", "space_group": "C2", "property": "core-level shift in X-ray photoemission", "of": {"line": "Se 3d", "reference": "2H-NbSe₂, in space group 194"}, "method": {"name": "r²SCAN without spin–orbit coupling, with a core electron taken out of one atom in a supercell of 48 atoms, and the valence electrons relaxed (ΔSCF). Our own script subtracts the reference crystal's result", "program": "VASP 6.6.1, with our DFT code and pydefect 0.10.1 for a charged supercell's images", "known_error": "In our tests on 31 lines of mostly covalent crystals with a gap and no oxygen or halogen, it missed the measured shifts by 0.3 eV on average, usually too high, and by about 0.9 in diamond, AlN and ZnS, while in ionic oxides most shifts were about 1 eV too high."}, "notes": ["The hole leaves the supercell charged. The screening part includes a correction of +0.21 eV for its periodic images, with the electrons' permittivity of 9.3 to 10.4 that our DFT code gives in r²SCAN.", "Counted from the valence band's top, as the known error's measurements of such crystals are too, a shift tells as much of that top as of the atom's charge. Counted from the Fermi level, as most spectra are, the line would lie higher by up to that top's real distance from the conduction band. The top is r²SCAN's, whose error differs between kinds of state, so a small shift between two crystals with unlike tops may be the functional's.", "A positive shift is a higher binding energy than the reference's. The initial-state part is from the level's depth in the ground state, and the screening part is positive where the hole is screened less well than in the reference. Satellites, vibrations and surfaces are left out.", "The level's depth is from the crystal's own cell, and the screening part from two runs of the supercell with the same settings, with the hole and without. There the hole's atom is a species of its own, and the others may have softer PAW files.", "The reference was calculated at its measured structure.", "The remaining notes are on the crystal's structure and ground state.", "r²SCAN puts Cu's and Ag's filled d levels too high, so such a compound's gap is typically 0.6 to 1.1 eV too narrow, and can close."], "structure": {"cell": {"a": 12.092, "b": 5.626, "c": 5.64, "beta": 117.02}, "sites": [["Cu", "4c", 0.2505, 0, 0.2798], ["Cd", "2a", 0, 0.4955, 0], ["Ge", "2b", 0, 0.015, 0.5], ["Se", "4c", 0.1381, 0.7775, 0.8663], ["S", "4c", 0.1313, 0.2344, 0.4021]], "relaxed_in": "r²SCAN", "starting_structure": "a calculated one from the Open Quantum Materials Database"}, "values": {"binding_energy_from_the_valence_band_top_eV": 54.3, "binding_energy_shift_eV": 1.2, "initial_state_part_eV": 0.71, "screening_part_eV": 0.49, "counted_from": "the valence band's top", "reference_counted_from": "the Fermi level"}, "ground_state": {"method": "r²SCAN", "program": "our DFT code", "energy_above_hull_meV_per_atom": 12, "magnetic_order": "none"}, "run_times": {"this_property": ["Our DFT code, r²SCAN DFPT permittivity and Born charges with their ground state (8 atoms, 200 k-points, further k-points of its own for the field's response): 77 s on 16 vCPUs (AMD EPYC).", "pydefect, image-charge correction: 2 s on 4 vCPUs (AMD EPYC).", "Its runs, timed or not, include those on its reference."]}}